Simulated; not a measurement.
{"formula": "TlC3H2S", "space_group": "P-1", "property": "orbital make-up of the electronic states", "method": {"name": "r²SCAN, with Löwdin's projections of the states", "program": "our DFT code", "known_error": "In our tests on 61 crystals, our DFT code and VASP agreed within 0.05 eV on a centre and 1 point on a share nine times in ten, but another choice of orbitals often changes a share by 10 to 60% of itself, and typically moves a centre by 0.1 eV, or by 0.3 for an early metal's d and 0.7 for a metal's p."}, "notes": ["Our DFT code projects the states on free atoms' orbitals, made orthogonal by Löwdin's method, and our own script averages over energy, so counts and shares are approximate.", "A shell's centre is the mean energy of the middle 80% of its filled states, over all its element's atoms, and its marks are the means around their 10% and 90% points. Its count includes its share of the bonds, so a formally empty shell has one too.", "The shares of the highest filled and the lowest empty state are means over any states that are degenerate with them. Those within 0.3 eV can differ, since a flatter band nearby can outweigh that state.", "The rest of the states lies in shells that aren't named, such as most elements' outer s, or in no orbital, as between the atoms.", "These states are calculated without spin–orbit coupling, which would split Tl 6p.", "The remaining notes are on the crystal's structure and ground state.", "The gap in r²SCAN is typically 20 to 30% too narrow, by our tests.", "With spin–orbit coupling a gap in r²SCAN is usually too narrow, so it needn't be nearer the real one than the gap without."], "values": {"filled_shells": {"Tl 6s": {"electrons_per_atom": 1.9, "centre_eV": -4.58, "lower_mark_eV": -6.3, "upper_mark_eV": -1.5}, "Tl 6p": {"electrons_per_atom": 0.9, "centre_eV": null, "lower_mark_eV": null, "upper_mark_eV": -0.6}, "C 2p": {"electrons_per_atom": 3.1, "centre_eV": null, "lower_mark_eV": null, "upper_mark_eV": -1.9}, "H 1s": {"electrons_per_atom": 0.7, "centre_eV": -6.77, "lower_mark_eV": -10.9, "upper_mark_eV": -4.0}, "S 3p": {"electrons_per_atom": 4.4, "centre_eV": -2.48, "lower_mark_eV": -6.4, "upper_mark_eV": -0.5}}, "shares_within_0.3_eV_of_the_valence_band_top_percent": {"S 3p": 57, "C 2p": 25, "Tl 6s": 9, "Tl 6p": 8, "the rest": 2}, "shares_within_0.3_eV_of_the_conduction_band_bottom_percent": {"Tl 6p": 66, "C 2p": 18, "S 3p": 5, "Tl 6s": 3, "the rest": 8}, "shares_of_the_highest_filled_state_percent": {"S 3p": 62, "C 2p": 23, "Tl 6s": 10, "Tl 6p": 5, "the rest": 1}, "shares_of_the_lowest_empty_state_percent": {"Tl 6p": 63, "C 2p": 22, "S 3p": 3, "Tl 6s": 2, "the rest": 9}}, "structure": {"cell": {"a": 6.598, "b": 6.981, "c": 9.55, "alpha": 71.03, "beta": 86.77, "gamma": 89.52}, "sites": [["Tl", "2i", 0.0426, 0.1181, 0.1377], ["Tl", "2i", 0.4995, 0.384, 0.8578], ["C", "2i", 0.0182, 0.5187, 0.3473], ["C", "2i", 0.1168, 0.3611, 0.6], ["C", "2i", 0.1346, 0.3789, 0.4507], ["C", "2i", 0.3637, 0.8625, 0.5953], ["C", "2i", 0.3782, 0.8824, 0.4457], ["C", "2i", 0.4849, 0.9793, 0.6534], ["H", "2i", 0.2092, 0.2514, 0.6768], ["H", "2i", 0.2567, 0.7531, 0.6684], ["H", "2i", 0.2825, 0.7879, 0.4059], ["H", "2i", 0.2396, 0.2819, 0.4147], ["S", "2i", 0.0407, 0.5401, 0.1577], ["S", "2i", 0.4614, 0.9589, 0.8425]], "relaxed_in": "r²SCAN", "starting_structure": "a measured one from the Crystallography Open Database"}, "ground_state": {"method": "r²SCAN", "program": "our DFT code", "energy_above_hull_meV_per_atom": 143, "magnetic_order": "none"}, "notes_on_the_results": {"notes": ["Part of Tl 6p lies far down, among the s bands, which pull its lower mark down to −11.2 eV, and can pull its centre too, which comes out at −3.44 eV, so neither is given as a value.", "Part of C 2p lies far down, among the s bands, which pull its lower mark down to −12.5 eV, and can pull its centre too, which comes out at −6.09 eV, so neither is given as a value.", "Energies are from the valence-band top, and states are counted down to −12 eV, or −17 for Tl 6s, Tl 6p, C 2p and S 3p. A shell may have gaps between its marks, so its centre is a mean and needn't be a level. Weight in a distant band can pull a mark far out, and the centre too."]}, "run_times": {"this_property": ["Our DFT code, r²SCAN single point with density of states (28 atoms, 48 k-points, 486-point k-mesh for the density of states): 61 s on 16 vCPUs (AMD EPYC)."]}}